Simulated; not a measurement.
{"case": "C in place of Ge or Si at the interface of Si₀.₅Ge₀.₅ on Ge(001)", "method": "The results below are calculated by density functional theory, and not measured. Each follows the name of its functional. The learned potential PET-MAD relaxed 227 starting structures. From its lowest, r²SCAN in our DFT code (PAW, 500 eV, Gaussian smearing of 0.1 eV) relaxed 14 to 0.02 eV/Å on a shifted 3×3 k-mesh, and gave the listed sites' values on 5×5. The cell keeps the clean superlattice's size. HSE06, also in our DFT code, ran on the whole cell at r²SCAN's structures. Its value is its difference from r²SCAN on 3×3, added to r²SCAN's. Taking that on 2×2 instead moves the energies and shifts that are given by up to 0.01 eV. Band edges are the bulk crystal's in the same functional, placed in the cell by the potential at its atoms. For the lower density, only each region's lowest site, and any undistorted rival of a distorted one, were relaxed again by r²SCAN in a wider cell, with spin where they had it and values on 3×3. The meshes leave a change of under about 0.03 eV between the densities unresolved. A site has spin only where a moment is given. Nothing has spin–orbit coupling.", "check_against_measurements": "Eight partition energies, of B, P and As between Si or Ge and SiGe and of Be and Zn at junctions on GaAs and InP, were compared with values worked out from measured concentrations, after scaling to the measured alloy where that differed. r²SCAN had the preferred side right in all eight and missed them by 0.05 eV (root mean square), and HSE06 by 0.07 eV, against 0.12 eV for guessing no preference. Arsenic was tested only against Ge, and the values on Si are means over two ordered alloys, of which that with 25% Ge gave P no preference. No measurement tested the segregation energies to the interface itself, the shifts, the offsets, any interstitial, any other dopant or host, or any other sort of junction.", "numerical_checks": "In 13 cases at such junctions, r²SCAN single points in VASP came within 0.02 eV of our DFT code's for one segregation energy each and any shift, and a finer k-mesh moved those by up to 0.02 eV. A longer search found no lower site for that energy. In eight more, with Li, Na, Cu, Br, Tl, Pb, Sc and Cd, r²SCAN in VASP came within 0.03 eV.", "limits": "This is one ordered interface at 0 K, with one dopant atom in each cell. It has no steps, dislocations, vacancies, clusters or second phases, which can dominate a real sample, and nothing tests whether so much of the dopant would dissolve.", "interface": "Calculated figures here are r²SCAN's, unless another method is named. The cell is a coherent (001) superlattice of 28 Å of Ge and 27 Å of Si₀.₅Ge₀.₅, in the diamond structure, at r²SCAN's lattice constant of Ge (a = 5.676 Å). The Si₀.₅Ge₀.₅ is stretched by 2.3% in the plane. The Si₀.₅Ge₀.₅ is an ordered stand-in for the random alloy, in which every atom has two Ge and two Si neighbours. In r²SCAN the clean cell has a gap of only 0.28 eV on a k-mesh through Γ, so a small shift of the bands can move charge between the layers. The atoms and the period were relaxed in r²SCAN from the ideal lattice's sites. No intermixed or stepped interface was tried, and there are no dislocations.", "definitions": "The segregation energy is that of the cell with C on the lowest site found at the interface, less that with it on the lowest found in one side's interior, both in place of Ge or Si. It is negative where the dopant prefers the interface, which reaches from about 3.7 Å under the boundary to 2.7 Å over it. The boundary is the height at which Ge, below, meets Si₀.₅Ge₀.₅. The energies in sites count from that lowest site at the interface. Every cell is neutral and has one dopant, so in an interior too the dopants form a sheet. Its carriers can pass to the other side, 1 to 2 nm away, so that reference isn't a bulk crystal's at a set Fermi level. The shift is the rise that the dopant gives to the bands of Si₀.₅Ge₀.₅ against those of Ge, from the electrostatic potential at each side's deep atoms, followed along its slope to the boundary. Only one of the cell's two interfaces is doped. An offset is the edge of Si₀.₅Ge₀.₅ less that of Ge. C was also tried as an interstitial, with DFT only where the potential put that near the lowest. Sites that replace different atoms are compared at the chemical potentials that the crystals Ge and SiGe set.", "warnings": ["The alloy is one ordered arrangement. In r²SCAN two such alloys on Si departed from a steady trend with Ge by about 0.1 eV in the conduction offset and 0.06 eV in donors' energies, so smaller values needn't have a random alloy's sign."], "dopant_density_in_1e14_per_cm2": 1.55, "segregation_energy_eV": {"from the interior of Ge": {"r2SCAN": -0.22, "HSE06": -0.21}, "from the interior of Si₀.₅Ge₀.₅": {"r2SCAN": -0.06, "HSE06": -0.05}}, "band_offset_shift_eV": {"r2SCAN": 0.01, "HSE06": 0.01}, "lowest_site_at_the_interface": {"relaxed_in": "r2SCAN", "place": "the second atomic layer of Si₀.₅Ge₀.₅", "sort": "in place of Si", "height_over_the_boundary_A": 2.1, "neighbours": "2 Si at 2.01 to 2.02 Å and 2 Ge at 2.16 to 2.17 Å", "replaces_atom": 87}, "partition_energy_eV": {"inside Si₀.₅Ge₀.₅ less inside Ge": {"r2SCAN": -0.16, "HSE06": -0.16}}, "band_offsets_eV": {"r2SCAN": {"clean": {"valence": -0.08, "conduction": -0.13}, "doped": {"valence": -0.07, "conduction": -0.12}}, "HSE06": {"clean": {"valence": -0.11, "conduction": -0.22}, "doped": {"valence": -0.1, "conduction": -0.21}}}, "at_a_lower_density_in_r2SCAN": {"dopant_density_in_1e14_per_cm2": 0.78, "segregation_energy_eV": {"from the interior of Ge": -0.17, "from the interior of Si₀.₅Ge₀.₅": -0.01}, "band_offset_shift_eV": 0.0, "neighbours_at_the_interface": "2 Si at 2.01 Å and 2 Ge at 2.15 Å"}, "sites": [{"relaxed_in": "r2SCAN", "place": "the interior of Ge", "sort": "in place of Ge", "height_over_the_boundary_A": -14.9, "neighbours": "4 Ge at 2.12 Å", "replaces_atom": 37, "counts_as_the_interface": false, "energy_eV": {"r2SCAN": 0.22, "HSE06": 0.21}}, {"relaxed_in": "r2SCAN", "place": "the sixth atomic layer of Ge", "sort": "in place of Ge", "height_over_the_boundary_A": -7.8, "neighbours": "4 Ge at 2.12 Å", "replaces_atom": 57, "counts_as_the_interface": false, "energy_eV": {"r2SCAN": 0.22}}, {"relaxed_in": "r2SCAN", "place": "the third atomic layer of Ge", "sort": "in place of Ge", "height_over_the_boundary_A": -3.5, "neighbours": "4 Ge at 2.12 to 2.13 Å", "replaces_atom": 69, "counts_as_the_interface": true, "energy_eV": {"r2SCAN": 0.2}, "band_offset_shift_eV": {"r2SCAN": -0.01}}, {"relaxed_in": "r2SCAN", "place": "the first atomic layer of Ge", "sort": "in place of Ge", "height_over_the_boundary_A": -0.7, "neighbours": "1 Si at 2.00 Å and 3 Ge at 2.13 to 2.15 Å", "replaces_atom": 79, "counts_as_the_interface": true, "energy_eV": {"r2SCAN": 0.07}, "band_offset_shift_eV": {"r2SCAN": 0.01}}, {"relaxed_in": "r2SCAN", "place": "the first atomic layer of Si₀.₅Ge₀.₅", "sort": "in place of Si", "height_over_the_boundary_A": 0.7, "neighbours": "1 Si at 2.01 Å and 3 Ge at 2.13 to 2.15 Å", "replaces_atom": 83, "counts_as_the_interface": true, "energy_eV": {"r2SCAN": 0.12}, "band_offset_shift_eV": {"r2SCAN": 0.01}}, {"relaxed_in": "r2SCAN", "place": "the second atomic layer of Si₀.₅Ge₀.₅", "sort": "in place of Ge", "height_over_the_boundary_A": 2.1, "neighbours": "2 Si at 2.02 Å and 2 Ge at 2.17 Å", "replaces_atom": 85, "counts_as_the_interface": true, "energy_eV": {"r2SCAN": 0.07, "HSE06": 0.07}, "band_offset_shift_eV": {"r2SCAN": 0.02, "HSE06": 0.01}}, {"relaxed_in": "r2SCAN", "place": "the second atomic layer of Si₀.₅Ge₀.₅", "sort": "in place of Si", "height_over_the_boundary_A": 2.1, "neighbours": "2 Si at 2.01 to 2.02 Å and 2 Ge at 2.16 to 2.17 Å", "replaces_atom": 87, "counts_as_the_interface": true, "energy_eV": {"r2SCAN": 0.0, "HSE06": 0.0}, "band_offset_shift_eV": {"r2SCAN": 0.01, "HSE06": 0.01}}, {"relaxed_in": "r2SCAN", "place": "the interior of Si₀.₅Ge₀.₅", "sort": "in place of Si", "height_over_the_boundary_A": 13.0, "neighbours": "2 Si at 2.02 Å and 2 Ge at 2.17 Å", "replaces_atom": 119, "counts_as_the_interface": false, "energy_eV": {"r2SCAN": 0.06}}, {"relaxed_in": "r2SCAN", "place": "the interior of Si₀.₅Ge₀.₅", "sort": "in place of Ge", "height_over_the_boundary_A": 13.0, "neighbours": "2 Si at 2.02 Å and 2 Ge at 2.17 Å", "replaces_atom": 117, "counts_as_the_interface": false, "energy_eV": {"r2SCAN": 0.06, "HSE06": 0.05}}], "change_in_an_electrons_potential_energy": {"about": "In r²SCAN, with the dopant on that lowest site: the median over the other atoms in slices of 4 Å, against the deep atoms of Ge.", "height_over_the_boundary_A": [-26, -22, -18, -13, -10, -6, -2, 2, 6, 10, 14, 18, 23, 26], "eV": [0.0, 0.0, 0.0, 0.0, 0.0, 0.0, 0.04, 0.05, 0.04, 0.01, 0.01, 0.01, 0.0, 0.0]}, "structures": {"about": "Cartesian positions in Å, both relaxed in r²SCAN. The doped one has the lowest site at the interface, and began from PET-MAD's relaxed structure. Atoms count from 1.", "cell": [[8.0271, 0.0, 0.0], [0.0, 8.0271, 0.0], [0.0, 0.0, 55.6562]], "boundary_z": 28.35, "clean": ["Ge 0.008 -0.032 0.708", "Ge 4.022 3.981 0.708", "Ge 4.005 0.029 0.694", "Ge -0.008 4.042 0.694", "Ge 2.010 0.008 2.128", "Ge 6.024 4.022 2.128", "Ge 6.017 -0.009 2.113", "Ge 2.004 4.005 2.113", "Ge 1.998 2.010 3.546", "Ge 6.011 6.024 3.546", "Ge 2.015 6.017 3.530", "Ge 6.029 2.003 3.531", "Ge 4.017 2.008 4.949", "Ge 0.003 6.022 4.949", "Ge 4.010 6.019 4.964", "Ge -0.004 2.006 4.964", "Ge 0.001 -0.003 6.376", "Ge 4.015 4.010 6.376", "Ge 4.012 0.004 6.374", "Ge -0.001 4.017 6.374", "Ge 2.007 0.002 7.794", "Ge 6.021 4.015 7.794", "Ge 6.020 -0.001 7.792", "Ge 2.006 4.013 7.792", "Ge 2.006 2.008 9.213", "Ge 6.019 6.021 9.213", "Ge 2.008 6.020 9.210", "Ge 6.022 2.007 9.210", "Ge 4.015 2.008 10.629", "Ge 0.001 6.021 10.629", "Ge 4.013 6.021 10.631", "Ge 0.000 2.008 10.631", "Ge 0.000 0.001 12.048", "Ge 4.014 4.014 12.048", "Ge 4.014 0.002 12.049", "Ge 0.001 4.015 12.049", "Ge 2.007 0.002 13.467", "Ge 6.021 4.015 13.467", "Ge 6.021 0.001 13.467", "Ge 2.008 4.015 13.467", "Ge 2.007 2.008 14.886", "Ge 6.021 6.022 14.885", "Ge 2.008 6.022 14.885", "Ge 6.021 2.008 14.885", "Ge 4.014 2.008 16.304", "Ge 0.001 6.021 16.304", "Ge 4.014 6.022 16.304", "Ge 0.001 2.009 16.304", "Ge 0.000 0.002 17.721", "Ge 4.014 4.016 17.721", "Ge 4.015 0.002 17.723", "Ge 0.001 4.015 17.724", "Ge 2.006 0.002 19.140", "Ge 6.019 4.015 19.140", "Ge 6.023 0.002 19.142", "Ge 2.009 4.016 19.142", "Ge 2.008 2.008 20.558", "Ge 6.022 6.021 20.558", "Ge 2.007 6.023 20.560", "Ge 6.021 2.010 20.560", "Ge 4.013 2.005 21.979", "Ge 0.000 6.018 21.978", "Ge 4.016 6.025 21.976", "Ge 0.002 2.012 21.976", "Ge -0.003 0.003 23.388", "Ge 4.011 4.016 23.388", "Ge 4.018 0.000 23.404", "Ge 0.004 4.013 23.403", "Ge 1.999 -0.002 24.807", "Ge 6.013 4.011 24.807", "Ge 6.030 0.005 24.822", "Ge 2.016 4.018 24.821", "Ge 2.011 2.000 26.224", "Ge 6.025 6.013 26.224", "Ge 2.005 6.030 26.239", "Ge 6.018 2.016 26.239", "Ge 4.007 1.978 27.658", "Ge -0.007 5.991 27.659", "Ge 4.023 6.053 27.644", "Ge 0.010 2.039 27.644", "Ge -0.031 0.010 29.034", "Ge 3.982 4.023 29.034", "Si 4.040 -0.006 29.048", "Si 0.026 4.007 29.048", "Ge 2.024 -0.031 30.397", "Ge 6.037 3.982 30.397", "Si 6.000 0.026 30.411", "Si 1.986 4.040 30.411", "Ge 2.036 2.024 31.762", "Ge 6.049 6.037 31.763", "Si 1.978 6.001 31.776", "Si 5.992 1.987 31.776", "Si 4.031 1.984 33.140", "Si 0.017 5.998 33.140", "Ge 3.994 6.042 33.127", "Ge -0.020 2.029 33.127", "Ge -0.025 -0.020 34.498", "Ge 3.989 3.993 34.498", "Si 4.034 0.017 34.499", "Si 0.020 4.031 34.499", "Ge 2.027 -0.025 35.862", "Ge 6.040 3.989 35.862", "Si 5.998 0.020 35.864", "Si 1.985 4.033 35.864", "Ge 2.028 2.027 37.227", "Ge 6.042 6.040 37.227", "Si 1.984 5.998 37.229", "Si 5.997 1.986 37.229", "Si 4.032 1.985 38.594", "Si 0.019 5.999 38.593", "Ge 3.991 6.041 38.592", "Ge -0.023 2.028 38.591", "Ge -0.024 -0.022 39.957", "Ge 3.990 3.991 39.958", "Si 4.032 0.019 39.957", "Si 0.019 4.033 39.957", "Ge 2.026 -0.023 41.322", "Ge 6.041 3.991 41.322", "Si 5.998 0.020 41.322", "Si 1.984 4.034 41.322", "Ge 2.027 2.028 42.687", "Ge 6.040 6.042 42.687", "Si 1.984 5.999 42.687", "Si 5.998 1.985 42.686", "Si 4.032 1.986 44.051", "Si 0.019 5.999 44.052", "Ge 3.990 6.041 44.051", "Ge -0.024 2.028 44.051", "Ge -0.023 -0.023 45.417", "Ge 3.990 3.991 45.417", "Si 4.032 0.020 45.415", "Si 0.018 4.034 45.415", "Ge 2.028 -0.022 46.781", "Ge 6.041 3.992 46.782", "Si 5.997 0.020 46.780", "Si 1.983 4.034 46.780", "Ge 2.026 2.029 48.146", "Ge 6.039 6.043 48.146", "Si 1.984 5.998 48.144", "Si 5.998 1.985 48.144", "Si 4.033 1.988 49.509", "Si 0.019 6.002 49.509", "Ge 3.988 6.038 49.511", "Ge -0.025 2.025 49.510", "Ge -0.021 -0.023 50.881", "Ge 3.993 3.990 50.882", "Si 4.030 0.021 50.868", "Si 0.016 4.034 50.868", "Ge 2.034 -0.018 52.246", "Ge 6.048 3.996 52.246", "Si 5.991 0.019 52.233", "Si 1.977 4.032 52.233", "Ge 2.022 2.038 53.612", "Ge 6.037 6.051 53.611", "Si 1.986 5.993 53.598", "Si 5.999 1.980 53.598", "Si 4.039 2.013 54.960", "Si 0.026 6.026 54.961", "Ge 3.981 6.011 54.974", "Ge -0.033 1.997 54.974"], "doped": ["Ge 0.008 -0.031 0.728", "Ge 4.022 3.982 0.727", "Ge 4.005 0.030 0.713", "Ge -0.009 4.044 0.713", "Ge 2.010 0.009 2.154", "Ge 6.023 4.023 2.154", "Ge 6.017 -0.008 2.139", "Ge 2.003 4.006 2.139", "Ge 1.997 2.011 3.578", "Ge 6.011 6.024 3.578", "Ge 2.015 6.018 3.563", "Ge 6.029 2.004 3.562", "Ge 4.017 2.009 4.987", "Ge 0.003 6.023 4.987", "Ge 4.010 6.020 5.003", "Ge -0.004 2.006 5.003", "Ge 0.001 -0.003 6.421", "Ge 4.014 4.011 6.421", "Ge 4.012 0.005 6.419", "Ge -0.002 4.018 6.419", "Ge 2.007 0.003 7.846", "Ge 6.020 4.016 7.846", "Ge 6.019 0.000 7.845", "Ge 2.006 4.014 7.843", "Ge 2.005 2.009 9.271", "Ge 6.019 6.022 9.272", "Ge 2.008 6.021 9.268", "Ge 6.021 2.008 9.270", "Ge 4.013 2.009 10.694", "Ge 0.001 6.022 10.694", "Ge 4.012 6.022 10.697", "Ge 0.000 2.009 10.697", "Ge 0.001 0.002 12.120", "Ge 4.012 4.015 12.122", "Ge 4.013 0.003 12.120", "Ge 0.001 4.017 12.122", "Ge 2.007 0.003 13.546", "Ge 6.020 4.017 13.545", "Ge 6.021 0.003 13.543", "Ge 2.007 4.017 13.550", "Ge 2.008 2.008 14.975", "Ge 6.021 6.025 14.969", "Ge 2.008 6.026 14.975", "Ge 6.021 2.010 14.969", "Ge 4.018 2.009 16.397", "Ge -0.002 6.026 16.397", "Ge 4.018 6.028 16.398", "Ge -0.002 2.010 16.397", "Ge -0.005 0.005 17.826", "Ge 4.018 4.018 17.817", "Ge 4.022 0.005 17.829", "Ge 0.000 4.018 17.819", "Ge 2.007 0.006 19.241", "Ge 6.021 4.019 19.246", "Ge 6.024 0.007 19.271", "Ge 2.010 4.020 19.237", "Ge 2.010 2.015 20.659", "Ge 6.024 6.013 20.686", "Ge 2.009 6.026 20.661", "Ge 6.024 2.027 20.690", "Ge 4.001 2.020 22.101", "Ge 0.017 6.015 22.101", "Ge 4.004 6.023 22.097", "Ge 0.020 2.029 22.101", "Ge 0.006 0.009 23.498", "Ge 3.982 4.024 23.536", "Ge 4.015 0.006 23.512", "Ge 0.041 4.022 23.557", "Ge 2.003 0.004 24.925", "Ge 6.015 4.020 24.900", "Ge 6.033 0.013 24.916", "Ge 2.024 4.029 25.060", "Ge 2.021 1.939 26.424", "Ge 6.026 6.020 26.308", "Ge 2.017 6.110 26.449", "Ge 6.018 2.026 26.322", "Ge 4.071 1.939 27.813", "Ge -0.063 6.039 27.803", "Ge 4.095 6.118 27.809", "Ge -0.043 2.012 27.783", "Ge -0.262 0.025 29.256", "Ge 3.991 4.032 29.092", "Si 4.316 0.013 29.303", "Si 0.009 4.015 29.113", "Ge 2.042 -0.023 30.427", "Ge 6.028 3.967 30.443", "C 5.965 0.062 30.453", "Si 1.983 4.044 30.450", "Ge 2.027 2.015 31.780", "Ge 6.024 6.264 31.629", "Si 1.969 6.019 31.789", "Si 5.978 1.719 31.601", "Si 4.067 1.920 33.065", "Si -0.030 6.054 33.075", "Ge 4.012 6.086 33.074", "Ge -0.081 1.966 33.043", "Ge -0.031 -0.018 34.489", "Ge 4.046 3.979 34.384", "Si 4.026 0.015 34.492", "Si -0.051 4.022 34.376", "Ge 2.020 -0.026 35.841", "Ge 6.037 3.986 35.821", "Si 5.993 0.018 35.847", "Si 1.976 4.026 35.717", "Ge 2.020 2.050 37.158", "Ge 6.036 6.031 37.193", "Si 1.977 5.968 37.153", "Si 5.992 1.988 37.196", "Si 4.018 1.995 38.546", "Si 0.022 5.982 38.544", "Ge 3.975 6.024 38.542", "Ge -0.021 2.037 38.547", "Ge -0.017 -0.027 39.903", "Ge 3.982 3.989 39.927", "Si 4.017 0.015 39.902", "Si 0.017 4.030 39.927", "Ge 2.023 -0.025 41.286", "Ge 6.036 3.989 41.290", "Si 5.993 0.017 41.267", "Si 1.980 4.031 41.296", "Ge 2.023 2.023 42.658", "Ge 6.036 6.044 42.650", "Si 1.981 5.999 42.659", "Si 5.994 1.978 42.649", "Si 4.031 1.982 44.023", "Si 0.013 6.001 44.024", "Ge 3.988 6.042 44.024", "Ge -0.029 2.023 44.023", "Ge -0.027 -0.024 45.397", "Ge 3.989 3.990 45.392", "Si 4.030 0.019 45.395", "Si 0.013 4.032 45.390", "Ge 2.025 -0.022 46.765", "Ge 6.039 3.991 46.764", "Si 5.994 0.019 46.765", "Si 1.981 4.033 46.759", "Ge 2.024 2.030 48.133", "Ge 6.037 6.042 48.135", "Si 1.982 5.997 48.131", "Si 5.996 1.985 48.133", "Si 4.031 1.989 49.502", "Si 0.018 6.002 49.502", "Ge 3.986 6.039 49.503", "Ge -0.027 2.026 49.504", "Ge -0.022 -0.023 50.878", "Ge 3.991 3.991 50.879", "Si 4.028 0.021 50.866", "Si 0.015 4.035 50.867", "Ge 2.033 -0.017 52.249", "Ge 6.047 3.996 52.249", "Si 5.989 0.019 52.235", "Si 1.976 4.033 52.236", "Ge 2.022 2.038 53.620", "Ge 6.036 6.052 53.620", "Si 1.985 5.994 53.606", "Si 5.999 1.980 53.606", "Si 4.039 2.014 54.974", "Si 0.025 6.028 54.974", "Ge 3.981 6.012 54.988", "Ge -0.033 1.998 54.988"]}, "run_times": ["r²SCAN relaxation in our DFT code, 15 runs (160 to 161 atoms): 175 to 691 s each on 16 vCPUs (AMD EPYC).", "search of the dopant's sites with the learned potential PET-MAD (160 atoms): 394 s on 16 vCPUs (AMD EPYC).", "r²SCAN single point in our DFT code, 22 runs (2 to 160 atoms): 6 to 255 s each on 16 vCPUs (AMD EPYC).", "r²SCAN single point in our DFT code, 7 runs (160 to 320 atoms): 206 to 476 s each on 32 vCPUs (AMD EPYC).", "HSE06 single point in our DFT code, 5 runs (160 atoms): 176 to 379 s each on 60 vCPUs (AMD EPYC, Intel Xeon).", "HSE06 single point in our DFT code, 2 runs (2 to 8 atoms): 15 to 19 s each on 16 vCPUs (AMD EPYC).", "HSE06 single point in our DFT code, 5 runs (160 atoms): 120 to 147 s each on 32 vCPUs (AMD EPYC).", "r²SCAN relaxation in our DFT code, 4 runs (320 atoms): 155 to 477 s each on 32 vCPUs (AMD EPYC).", "r²SCAN band edges of a bulk crystal in our DFT code, 4 runs (2 to 8 atoms): 4 to 16 s each on 16 vCPUs (AMD EPYC).", "HSE06 band edges of a bulk crystal in our DFT code, 2 runs (2 to 8 atoms): 6 to 23 s each on 16 vCPUs (AMD EPYC)."]}